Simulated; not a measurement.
{"formula": "LaBN2", "space_group": "P-1", "property": "spin–orbit splittings at the band edges", "method": {"name": "r²SCAN with spin–orbit coupling", "program": "dft", "known_error": "In our tests on 11 semiconductors with no atom heavier than tellurium, r²SCAN's split-off energies were typically 5% under the measured ones (in Carrier and Wei, arXiv:cond-mat/0403409), while its gaps are usually too narrow, and its spin splittings have had only one test against measurement (Sakano et al., arXiv:1205.3005)."}, "notes": ["The bands, and so the gap, were made self-consistent with spin–orbit coupling, with no atom moved.", "The crystal has an inversion, which with time reversal keeps every level twofold, so no band's spins are split.", "Coordinates of k are in the reciprocal axes of the conventional cell.", "The remaining notes are on the crystal's structure and ground state.", "The gap in r²SCAN is typically 20 to 30% too narrow, by our tests."], "structure": {"cell": {"a": 6.613, "b": 6.929, "c": 7.817, "alpha": 105.96, "beta": 90.6, "gamma": 115.9}, "sites": [["La", "2i", 0.0332, 0.2826, 0.0782], ["La", "2i", 0.0394, 0.2852, 0.5627], ["La", "2i", 0.4437, 0.1631, 0.7979], ["B", "2i", 0.2342, 0.0809, 0.2743], ["B", "2i", 0.3984, 0.7095, 0.8269], ["B", "2i", 0.3987, 0.7216, 0.5144], ["N", "2i", 0.0124, 0.0169, 0.7516], ["N", "2i", 0.2625, 0.5909, 0.3402], ["N", "2i", 0.2665, 0.5547, 0.9211], ["N", "2i", 0.2723, 0.715, 0.671], ["N", "2i", 0.3535, 0.14, 0.4558], ["N", "2i", 0.356, 0.1315, 0.1217]], "relaxed_in": "r²SCAN", "starting_structure": "a measured one from the Crystallography Open Database"}, "values": {"r²SCAN_gap_without_the_coupling_eV": 2.47, "r²SCAN_gap_with_the_coupling_eV": 2.47, "valence_top_at": "near k = (−0.42, 0.1, 0.42)", "conduction_bottom_at": "zone-boundary point k = (0.5, −0.5, 0.5)", "valence_spin_splitting_meV": 0, "valence_spin_splitting_coefficient_α_eV_Å": 0, "conduction_spin_splitting_meV": 0, "conduction_spin_splitting_coefficient_α_eV_Å": 0}, "ground_state": {"method": "r²SCAN", "program": "dft", "energy_above_hull_meV_per_atom": 0, "magnetic_order": "none"}, "notes_on_the_results": {"notes": ["Without the coupling, neither edge is a threefold level that lies clear of the other bands, so no split-off energy is given.", "The remaining notes are on the crystal's structure and ground state.", "An estimate puts this formula's other structure higher. It rests on a stored DFT result in the DFT code's r²SCAN+rVV10, shifted by a fit to the scale of the DFT code's r²SCAN. Only the shift depends on a structure that a learned potential relaxed."]}, "run_times": {"this_property": ["r²SCAN+SOC single point with band energies (24 atoms, 48 k-points, with a search for the band edges): 12 min on 16 vCPUs (AMD EPYC)."]}}